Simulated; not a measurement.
{"formula": "Hf6P2N", "space_group": "C2/m", "property": "optical response and colour of a metal", "method": {"name": "r²SCAN", "program": "dft", "known_error": "In our tests on 21 metals, its reflectance near 633 nm missed the measured one by 4 percentage points in the median, but by 19 to 28 in copper, TiN and AuAl₂, and in an earlier test by 38 in VN."}, "notes": ["The spectrum is that of independent particles, without local fields or spin–orbit coupling. The free electrons' damping isn't calculated, but taken as 0.1 eV. The transitions between bands are smeared by 0.1 eV, and their lifetimes, which would smooth peaks and dips, are left out.", "A reflectance is a flat surface's at normal incidence, and the colour is that of its mirror reflection in daylight. They and ε are means over polarisations. The film is free-standing and has that mean ε, and the sunlight is AM1.5G. The sphere is far smaller than the wavelength, and a value for a range is a mean over photon energy.", "The lowest plasmon is taken as the first energy at which ε₁ rises through zero with an ε₂ under 2, or under 5 if that zero is sharp. The strongest peak of energy loss can lie far higher. Over 8 eV ε₁ often grazes zero, so the plasmon can be many eV wide, and another zero could have counted. Its energy hasn't been tested against measurement."], "structure": {"cell": {"a": 10.76, "b": 3.425, "c": 8.306, "beta": 91.04}, "sites": [["Hf", "4i", 0.0604, 0, 0.7465], ["Hf", "4i", 0.3595, 0, 0.5573], ["Hf", "4i", 0.3647, 0, 0.9503], ["P", "4i", 0.2501, 0, 0.2497], ["N", "2a", 0, 0, 0]], "relaxed_in": "r²SCAN", "starting_structure": "a calculated one, made by putting other elements into a structure from the Materials Project or the Crystallography Open Database and relaxing it with the learned potential PET-OMat"}, "values": {"unscreened_plasma_energy_of_free_electrons_eV": 3.28, "least_unscreened_plasma_energy_over_polarisations_eV": 2.26, "polarisation_of_plasmon_and_onset": "in the direction in which the crystal conducts best", "lowest_plasmon_eV": 19.75, "interband_onset_eV": null, "reflectance_percent": {"450 nm": 50, "550 nm": 50, "633 nm": 50, "650 nm": 49}, "permittivity_at_633_nm": {"ε1": 5.3, "ε2": 19}, "interband_ε2": {"0.5 eV": 56, "0.75 eV": 41, "1 eV": 26, "1.25 eV": 23, "1.5 eV": 22, "2 eV": 19, "3 eV": 14, "5 eV": 8.3}, "colour_CIELAB": {"L*": 76, "a*": -1, "b*": 0, "C*": 1}, "sunlight_absorbed_by_an_opaque_piece_percent": 46, "daylight_through_a_10_nm_film_percent": 23, "width_of_hyperbolic_range_eV": 0.0, "absorption_of_a_small_sphere_in_water_um2_per_um3": {"400 to 700 nm": 14, "700 to 1350 nm": 5.6}, "mean_interband_ε2_from_800_to_2500_nm": 32}, "ground_state": {"method": "r²SCAN", "program": "dft", "energy_above_hull_meV_per_atom": 19, "magnetic_order": "none"}, "notes_on_the_results": {"notes": ["The free electrons' plasma energy is 3.28 eV (4.1 along b, 3.2 nearly perpendicular to the ab plane and 2.3 at 3° from a). The plasmon is given for light polarised in the direction in which the crystal conducts best. That polarisation's ε₁ first rises through zero at 1.01 eV, but with an ε₂ of 26 that is too damped to count as a plasmon. The lowest zero that is sharp, or has little loss, is the plasmon at 19.75 eV.", "For light polarised in the direction in which the crystal conducts best, the ε₂ of the transitions between bands is already over 1 at 0.3 eV, the lowest energy that is looked at, so no onset is given. A clear window, in which it stays under 1 just above the plasmon, is looked for only where the plasmon lies under 5 eV.", "At 633 nm, depending on the polarisation, the reflectance runs from 47 to 54%, a contrast of 6 points by the unrounded values.", "The absorption of a small sphere of it in water has no strong, clear peak between 0.5 and 5 eV, but rises to 45 μm² per μm³ by 5 eV. The sphere's plasmon needs ε₁ near −3.5 and a small ε₂.", "From 2.61 eV to 3.75 eV, ε₁ is negative for one polarisation and positive for another, and that is the widest of several such stretches. But to count as hyperbolic it has to be larger in size than ε₂ in both, and no such range is 0.05 eV wide. Within that stretch it comes nearest at 3.57 eV, where ε is −1.3 + 9.2i along b and 1.5 + 11i at 23° from c."]}, "run_times": {"this_property": ["r²SCAN single point with independent-particle optics (9 atoms, 432 k-points, 216-point k-mesh for the optics, 163 bands, k·p interpolation between the k-points): 2.1 min on 4 vCPUs (AMD EPYC)."]}}